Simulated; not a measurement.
{"material": "amorphous Hf₀.₆La₀.₄O₁.₃₁N₀.₃₃ on GaN", "family": "amorphous insulators on GaN and silicon carbide", "design": {"channel": "GaN", "host": "Hf", "guest": "La", "share": 0.4, "nitrogen": 0.2}, "what": "one periodic stack of amorphous Hf₀.₆La₀.₄O₁.₃₁N₀.₃₃ and GaN(0001), with two interfaces", "formula": "Ga120Hf24La16H18N134O60", "method": "Quenched from the melt with the learned potential PET-MAD, and partly relaxed in r²SCAN with the channel's inner planes held. The barriers use this stack's line-up, HSE06 edges for the channel, and dielectric-dependent PBE0 edges for the vibrating glass. The channel is two mirrored halves, whose backs are capped with hydrogen and face each other across a gap.", "check_against_measurements": {"summary": "Barriers for holes were compared with 18 photoemission values from three groups, mostly of simple oxides on GaN. A change of insulator within one group's values was 0.63 eV off, against 1.03 eV for predicting no change, but among the metal oxides alone it was hardly better than predicting no change. Barriers for electrons failed the same check (1.6 eV off, no better than no change), and oxynitrides, the interface's own dipole and the other properties are unchecked.", "properties": {"barrier for holes": {"bar": "missed, with an error in a change of 0.63 eV, where 0.5 was allowed and predicting no change gives 1.03", "least_change_taken_as_resolved": "0.65 eV"}}, "failed": {"barrier for electrons": "an error in a change of 1.63 eV, against a bar of 0.50 and 1.60 for predicting no change"}}, "known_limit": "Against 12 measured cases on GaN and SiC, ten of this method's conduction edges were within about 0.8 eV, as often high as low. MgO's was about 3 eV too low, and that of an oxide of Al and Ti 1.5 eV too high. So a change in the barrier for electrons between insulators was no better than predicting none.", "caveats": ["By our own rule, a cell is partly crystallised if its cations' strongest Bragg peak is over half a perfect crystal's. Glassy ones have 0.15 to 0.4 of it, and some lie between.", "The hybrid's gaps of these glasses can miss those of real films by about 2 eV either way. Silica's is 9.9 eV against a measured 8.9 (Afanas'ev and Stesmans, 2000), and MgO's barriers on GaN are 2.3 eV for holes and 0.1 for electrons, against a measured 1.2 and 2.8 (Supardan and colleagues, 2019)."], "against_photoemission": "This very pair wasn't compared. In the check's HfO₂ on GaN, the barrier for holes is 0.31 eV above the median of 2 series of measurements (whose values span 1.3 eV). Nitrogen moves the valence edge, and this design may miss by another amount.", "quench_ps": 13.8, "partly_crystallised": false, "strongest_bragg_peak_of_the_cations": 0.439, "barriers_ev": {"electrons": 1.404, "holes": -0.144}, "r2scan_gap_at_one_k_point_ev": 1.845, "largest_force_left_ev_angstrom": 0.122, "structure_from_learned_potential": {"lattice_angstrom": [[9.567, 5.524, 0.0], [-9.567, 5.524, 0.0], [0.0, 0.0, 47.396]], "sites_fractional": [["Ga", 0.0004, 0.4991, 0.592], ["Ga", 0.1711, 0.8347, 0.5831], ["Ga", 0.007, 0.0017, 0.5889], ["Ga", 0.1663, 0.3346, 0.5917], ["Ga", 0.3396, 0.6692, 0.5921], ["Ga", 0.3385, 0.1699, 0.5899], ["Ga", 0.4982, 0.4995, 0.5928], ["Ga", 0.6676, 0.8286, 0.5893], ["Ga", 0.507, 0.9975, 0.5919], ["Ga", 0.6662, 0.3317, 0.594], ["Ga", 0.838, 0.6654, 0.5947], ["Ga", 0.8337, 0.1657, 0.5918], ["N", 0.1711, 0.6668, 0.5784], ["N", 0.3396, 0.0013, 0.5779], ["N", 0.1711, 0.1704, 0.5775], ["N", 0.3332, 0.5007, 0.5784], ["N", 0.5025, 0.8319, 0.5772], ["N", 0.5035, 0.3363, 0.5783], ["N", 0.6706, 0.662, 0.5789], ["N", 0.8366, 0.9976, 0.5776], ["N", 0.6671, 0.1674, 0.5786], ["N", 0.8335, 0.4985, 0.5794], ["N", 0.0012, 0.8305, 0.5779], ["N", 0.0008, 0.3336, 0.5781], ["Ga", 0.1671, 0.664, 0.5363], ["Ga", 0.3366, 0.0024, 0.536], ["Ga", 0.1675, 0.1681, 0.5365], ["Ga", 0.3337, 0.4998, 0.5373], ["Ga", 0.5001, 0.8331, 0.5365], ["Ga", 0.5019, 0.335, 0.5373], ["Ga", 0.6671, 0.6651, 0.5375], ["Ga", 0.8332, 0.0001, 0.5367], ["Ga", 0.6671, 0.1677, 0.5375], ["Ga", 0.8326, 0.4995, 0.538], ["Ga", 0.9973, 0.832, 0.536], ["Ga", 0.0, 0.333, 0.5372], ["N", 0.0, 0.5, 0.5237], ["N", 0.1667, 0.8333, 0.5237], ["N", 0.0, 0.0, 0.5237], ["N", 0.1667, 0.3333, 0.5237], ["N", 0.3333, 0.6667, 0.5237], ["N", 0.3333, 0.1667, 0.5237], ["N", 0.5, 0.5, 0.5237], ["N", 0.6667, 0.8333, 0.5237], ["N", 0.5, 0.0, 0.5237], ["N", 0.6667, 0.3333, 0.5237], ["N", 0.8333, 0.6667, 0.5237], ["N", 0.8333, 0.1667, 0.5237], ["Ga", 0.0, 0.5, 0.4824], ["Ga", 0.1667, 0.8333, 0.4824], ["Ga", 0.0, 0.0, 0.4824], ["Ga", 0.1667, 0.3333, 0.4824], ["Ga", 0.3333, 0.6667, 0.4824], ["Ga", 0.3333, 0.1667, 0.4824], ["Ga", 0.5, 0.5, 0.4824], ["Ga", 0.6667, 0.8333, 0.4824], ["Ga", 0.5, 0.0, 0.4824], ["Ga", 0.6667, 0.3333, 0.4824], ["Ga", 0.8333, 0.6667, 0.4824], ["Ga", 0.8333, 0.1667, 0.4824], ["N", 0.1667, 0.6667, 0.4689], ["N", 0.3333, 1.0, 0.4689], ["N", 0.1667, 0.1667, 0.4689], ["N", 0.3333, 0.5, 0.4689], ["N", 0.5, 0.8333, 0.4689], ["N", 0.5, 0.3333, 0.4689], ["N", 0.6667, 0.6667, 0.4689], ["N", 0.8333, 1.0, 0.4689], ["N", 0.6667, 0.1667, 0.4689], ["N", 0.8333, 0.5, 0.4689], ["N", 0.0, 0.8333, 0.4689], ["N", 1.0, 0.3333, 0.4689], ["Ga", 0.1667, 0.6667, 0.4276], ["Ga", 0.3333, 1.0, 0.4276], ["Ga", 0.1667, 0.1667, 0.4276], ["Ga", 0.3333, 0.5, 0.4276], ["Ga", 0.5, 0.8333, 0.4276], ["Ga", 0.5, 0.3333, 0.4276], ["Ga", 0.6667, 0.6667, 0.4276], ["Ga", 0.8333, 1.0, 0.4276], ["Ga", 0.6667, 0.1667, 0.4276], ["Ga", 0.8333, 0.5, 0.4276], ["Ga", 0.0, 0.8333, 0.4276], ["Ga", 1.0, 0.3333, 0.4276], ["N", 0.0, 0.5, 0.4141], ["N", 0.1667, 0.8333, 0.4141], ["N", 0.0, 0.0, 0.4141], ["N", 0.1667, 0.3333, 0.4141], ["N", 0.3333, 0.6667, 0.4141], ["N", 0.3333, 0.1667, 0.4141], ["N", 0.5, 0.5, 0.4141], ["N", 0.6667, 0.8333, 0.4141], ["N", 0.5, 0.0, 0.4141], ["N", 0.6667, 0.3333, 0.4141], ["N", 0.8333, 0.6667, 0.4141], ["N", 0.8333, 0.1667, 0.4141], ["Ga", 0.0, 0.5, 0.3728], ["Ga", 0.1667, 0.8333, 0.3728], ["Ga", 0.0, 0.0, 0.3728], ["Ga", 0.1667, 0.3333, 0.3728], ["Ga", 0.3333, 0.6667, 0.3728], ["Ga", 0.3333, 0.1667, 0.3728], ["Ga", 0.5, 0.5, 0.3728], ["Ga", 0.6667, 0.8333, 0.3728], ["Ga", 0.5, 0.0, 0.3728], ["Ga", 0.6667, 0.3333, 0.3728], ["Ga", 0.8333, 0.6667, 0.3728], ["Ga", 0.8333, 0.1667, 0.3728], ["N", 0.1667, 0.6667, 0.3593], ["N", 0.3333, 1.0, 0.3593], ["N", 0.1667, 0.1667, 0.3593], ["N", 0.3333, 0.5, 0.3593], ["N", 0.5, 0.8333, 0.3593], ["N", 0.5, 0.3333, 0.3593], ["N", 0.6667, 0.6667, 0.3593], ["N", 0.8333, 1.0, 0.3593], ["N", 0.6667, 0.1667, 0.3593], ["N", 0.8333, 0.5, 0.3593], ["N", 0.0, 0.8333, 0.3593], ["N", 1.0, 0.3333, 0.3593], ["H", 0.3333, 1.0, 0.3378], ["H", 0.1667, 0.1667, 0.3378], ["H", 0.3333, 0.5, 0.3378], ["H", 0.5, 0.8333, 0.3378], ["H", 0.6667, 0.6667, 0.3378], ["H", 0.6667, 0.1667, 0.3378], ["H", 0.8333, 0.5, 0.3378], ["H", 0.0, 0.8333, 0.3378], ["H", 1.0, 0.3333, 0.3378], ["Ga", 0.9843, 0.4997, 0.9975], ["Ga", 0.1561, 0.8317, 0.9992], ["Ga", 0.9989, 0.9996, 0.0011], ["Ga", 0.1619, 0.3268, 0.9979], ["Ga", 0.3305, 0.6664, 0.9983], ["Ga", 0.3277, 0.1628, 0.0008], ["Ga", 0.4953, 0.4983, 0.0081], ["Ga", 0.6631, 0.8445, 0.0007], ["Ga", 0.493, 0.9989, 0.9984], ["Ga", 0.6593, 0.3334, 0.0016], ["Ga", 0.8238, 0.6689, 0.9998], ["Ga", 0.8251, 0.1618, 0.0059], ["N", 0.159, 0.6626, 0.0111], ["N", 0.3255, 0.9957, 0.0136], ["N", 0.163, 0.1662, 0.0139], ["N", 0.3248, 0.4963, 0.0126], ["N", 0.491, 0.8336, 0.0139], ["N", 0.4905, 0.3299, 0.0158], ["N", 0.6576, 0.6716, 0.0142], ["N", 0.8357, 0.0017, 0.0158], ["N", 0.6599, 0.1642, 0.014], ["N", 0.8256, 0.5023, 0.0145], ["N", 0.9929, 0.8322, 0.0142], ["N", 0.9957, 0.3341, 0.0114], ["Ga", 0.1656, 0.6665, 0.0535], ["Ga", 0.3322, 0.9988, 0.0545], ["Ga", 0.1665, 0.1668, 0.0549], ["Ga", 0.3303, 0.4999, 0.0552], ["Ga", 0.4985, 0.8335, 0.0546], ["Ga", 0.4988, 0.3313, 0.0565], ["Ga", 0.6679, 0.669, 0.0557], ["Ga", 0.8342, 0.9993, 0.0564], ["Ga", 0.6642, 0.1656, 0.0556], ["Ga", 0.8334, 0.5009, 0.0549], ["Ga", 0.9999, 0.8332, 0.055], ["Ga", 0.0009, 0.3352, 0.0545], ["N", 0.0, 0.5, 0.0683], ["N", 0.1667, 0.8333, 0.0683], ["N", 0.0, 0.0, 0.0683], ["N", 0.1667, 0.3333, 0.0683], ["N", 0.3333, 0.6667, 0.0683], ["N", 0.3333, 0.1667, 0.0683], ["N", 0.5, 0.5, 0.0683], ["N", 0.6667, 0.8333, 0.0683], ["N", 0.5, 0.0, 0.0683], ["N", 0.6667, 0.3333, 0.0683], ["N", 0.8333, 0.6667, 0.0683], ["N", 0.8333, 0.1667, 0.0683], ["Ga", 0.0, 0.5, 0.1096], ["Ga", 0.1667, 0.8333, 0.1096], ["Ga", 0.0, 0.0, 0.1096], ["Ga", 0.1667, 0.3333, 0.1096], ["Ga", 0.3333, 0.6667, 0.1096], ["Ga", 0.3333, 0.1667, 0.1096], ["Ga", 0.5, 0.5, 0.1096], ["Ga", 0.6667, 0.8333, 0.1096], ["Ga", 0.5, 0.0, 0.1096], ["Ga", 0.6667, 0.3333, 0.1096], ["Ga", 0.8333, 0.6667, 0.1096], ["Ga", 0.8333, 0.1667, 0.1096], ["N", 0.1667, 0.6667, 0.1231], ["N", 0.3333, 1.0, 0.1231], ["N", 0.1667, 0.1667, 0.1231], ["N", 0.3333, 0.5, 0.1231], ["N", 0.5, 0.8333, 0.1231], ["N", 0.5, 0.3333, 0.1231], ["N", 0.6667, 0.6667, 0.1231], ["N", 0.8333, 1.0, 0.1231], ["N", 0.6667, 0.1667, 0.1231], ["N", 0.8333, 0.5, 0.1231], ["N", 0.0, 0.8333, 0.1231], ["N", 1.0, 0.3333, 0.1231], ["Ga", 0.1667, 0.6667, 0.1644], ["Ga", 0.3333, 1.0, 0.1644], ["Ga", 0.1667, 0.1667, 0.1644], ["Ga", 0.3333, 0.5, 0.1644], ["Ga", 0.5, 0.8333, 0.1644], ["Ga", 0.5, 0.3333, 0.1644], ["Ga", 0.6667, 0.6667, 0.1644], ["Ga", 0.8333, 1.0, 0.1644], ["Ga", 0.6667, 0.1667, 0.1644], ["Ga", 0.8333, 0.5, 0.1644], ["Ga", 0.0, 0.8333, 0.1644], ["Ga", 1.0, 0.3333, 0.1644], ["N", 0.0, 0.5, 0.1779], ["N", 0.1667, 0.8333, 0.1779], ["N", 0.0, 0.0, 0.1779], ["N", 0.1667, 0.3333, 0.1779], ["N", 0.3333, 0.6667, 0.1779], ["N", 0.3333, 0.1667, 0.1779], ["N", 0.5, 0.5, 0.1779], ["N", 0.6667, 0.8333, 0.1779], ["N", 0.5, 0.0, 0.1779], ["N", 0.6667, 0.3333, 0.1779], ["N", 0.8333, 0.6667, 0.1779], ["N", 0.8333, 0.1667, 0.1779], ["Ga", 0.0, 0.5, 0.2192], ["Ga", 0.1667, 0.8333, 0.2192], ["Ga", 0.0, 0.0, 0.2192], ["Ga", 0.1667, 0.3333, 0.2192], ["Ga", 0.3333, 0.6667, 0.2192], ["Ga", 0.3333, 0.1667, 0.2192], ["Ga", 0.5, 0.5, 0.2192], ["Ga", 0.6667, 0.8333, 0.2192], ["Ga", 0.5, 0.0, 0.2192], ["Ga", 0.6667, 0.3333, 0.2192], ["Ga", 0.8333, 0.6667, 0.2192], ["Ga", 0.8333, 0.1667, 0.2192], ["N", 0.1667, 0.6667, 0.2327], ["N", 0.3333, 1.0, 0.2327], ["N", 0.1667, 0.1667, 0.2327], ["N", 0.3333, 0.5, 0.2327], ["N", 0.5, 0.8333, 0.2327], ["N", 0.5, 0.3333, 0.2327], ["N", 0.6667, 0.6667, 0.2327], ["N", 0.8333, 1.0, 0.2327], ["N", 0.6667, 0.1667, 0.2327], ["N", 0.8333, 0.5, 0.2327], ["N", 0.0, 0.8333, 0.2327], ["N", 1.0, 0.3333, 0.2327], ["H", 0.3333, 1.0, 0.2542], ["H", 0.1667, 0.1667, 0.2542], ["H", 0.3333, 0.5, 0.2542], ["H", 0.5, 0.8333, 0.2542], ["H", 0.6667, 0.6667, 0.2542], ["H", 0.6667, 0.1667, 0.2542], ["H", 0.8333, 0.5, 0.2542], ["H", 0.0, 0.8333, 0.2542], ["H", 1.0, 0.3333, 0.2542], ["O", 0.9948, 0.6912, 0.8355], ["O", 0.6039, 0.5343, 0.9223], ["Hf", 0.48, 0.6864, 0.7946], ["O", 0.4687, 0.0138, 0.9605], ["La", 0.5805, 0.7202, 0.9349], ["O", 0.4836, 0.5026, 0.6317], ["O", 0.6506, 0.3248, 0.9079], ["Hf", 0.2878, 0.0093, 0.7716], ["O", 0.172, 0.3339, 0.6314], ["O", 0.7618, 0.2951, 0.7551], ["La", 0.3075, 0.8202, 0.9331], ["O", 0.8487, 0.8156, 0.7205], ["O", 0.1647, 0.5982, 0.903], ["O", 0.8576, 0.6695, 0.6337], ["La", 0.3048, 0.0322, 0.8675], ["O", 0.9172, 0.9419, 0.7901], ["O", 0.3273, 0.6843, 0.7735], ["O", 0.6694, 0.8261, 0.6284], ["O", 0.4401, 0.0289, 0.9051], ["Hf", 0.8395, 0.4778, 0.7769], ["Hf", 0.5248, 0.8327, 0.6571], ["O", 0.8765, 0.1552, 0.7988], ["N", 0.8111, 0.8945, 0.9126], ["O", 0.8076, 0.3328, 0.8521], ["Hf", 0.3186, 0.6589, 0.8741], ["O", 0.686, 0.4952, 0.8641], ["Hf", 0.9495, 0.0046, 0.8823], ["O", 0.1993, 0.9758, 0.8113], ["O", 0.177, 0.5386, 0.6785], ["Hf", 0.3207, 0.5094, 0.6573], ["O", 0.3166, 0.1545, 0.962], ["La", 0.3411, 0.7423, 0.7222], ["N", 0.0084, 0.7033, 0.7787], ["N", 0.1017, 0.9715, 0.904], ["Hf", 0.5122, 0.4247, 0.7758], ["O", 0.1526, 0.3027, 0.9589], ["Hf", 0.8058, 0.9742, 0.8216], ["O", 0.0443, 0.1838, 0.9083], ["O", 0.3045, 0.3395, 0.6772], ["La", 0.878, 0.0534, 0.7159], ["O", 0.4219, 0.3123, 0.8479], ["O", 0.9175, 0.6472, 0.9138], ["N", 0.7906, 0.5526, 0.7397], ["Hf", 0.9554, 0.2936, 0.8333], ["O", 0.0034, 0.0087, 0.9606], ["Hf", 0.1881, 0.1548, 0.9305], ["O", 0.3779, 0.2156, 0.7676], ["La", 0.9515, 0.3301, 0.662], ["N", 0.3713, 0.4461, 0.7973], ["La", 0.9411, 0.5649, 0.8731], ["La", 0.1682, 0.6531, 0.8114], ["Hf", 0.9918, 0.7631, 0.7378], ["O", 0.4918, 0.481, 0.735], ["O", 0.5699, 0.3017, 0.6975], ["O", 0.714, 0.9382, 0.6784], ["La", 0.6715, 0.1175, 0.885], ["O", 0.2495, 0.0742, 0.6808], ["O", 0.1258, 0.8278, 0.9601], ["Hf", 0.6581, 0.6801, 0.7363], ["O", 0.353, 0.6689, 0.9597], ["O", 0.6446, 0.327, 0.633], ["Hf", 0.7551, 0.371, 0.715], ["O", 0.3832, 0.4988, 0.8788], ["O", 0.4215, 0.8909, 0.6844], ["N", 0.6245, 0.3315, 0.9642], ["N", 0.1348, 0.9768, 0.7474], ["O", 0.4985, 0.9706, 0.6303], ["Hf", 0.4896, 0.1854, 0.937], ["Hf", 0.1854, 0.1637, 0.6521], ["O", 0.094, 0.2182, 0.7365], ["La", 0.1098, 0.1763, 0.7811], ["O", 0.8667, 0.494, 0.6818], ["O", 0.0242, 0.0039, 0.6281], ["O", 0.5273, 0.131, 0.8484], ["O", 0.6044, 0.8295, 0.741], ["O", 0.3588, 0.6782, 0.6313], ["Hf", 0.8453, 0.9916, 0.6451], ["O", 0.4183, 0.9598, 0.7533], ["Hf", 0.7569, 0.4946, 0.9406], ["O", 0.4737, 0.6596, 0.6822], ["Hf", 0.5091, 0.4147, 0.8897], ["N", 0.6867, 0.9204, 0.9645], ["O", 0.9403, 0.481, 0.9591], ["Hf", 0.9674, 0.8206, 0.9363], ["N", 0.8023, 0.6796, 0.9613], ["La", 0.6644, 0.5116, 0.6581], ["O", 0.9733, 0.437, 0.8015], ["O", 0.8136, 0.2284, 0.7032], ["Hf", 0.6247, 0.3346, 0.8384], ["Hf", 0.3082, 0.4118, 0.8381], ["O", 0.021, 0.5181, 0.6301], ["O", 0.4656, 0.7833, 0.9004], ["Hf", 0.8506, 0.0441, 0.9416], ["La", 0.0519, 0.3963, 0.9299], ["O", 0.1261, 0.4712, 0.8504], ["O", 0.3808, 0.6343, 0.8326], ["N", 0.8509, 0.1002, 0.8571], ["N", 0.6113, 0.8901, 0.8061], ["La", 0.473, 0.117, 0.6618], ["O", 0.1146, 0.7292, 0.713], ["N", 0.8325, 0.148, 0.6305], ["O", 0.9096, 0.8881, 0.8448], ["N", 0.6618, 0.4091, 0.7992], ["La", 0.6424, 0.0428, 0.7692], ["La", 0.0706, 0.6803, 0.6636], ["O", 0.6345, 0.6502, 0.7776], ["O", 0.3325, 0.1575, 0.6284], ["O", 0.8187, 0.1942, 0.9259], ["O", 0.2664, 0.7912, 0.8571], ["La", 0.3042, 0.2317, 0.718], ["Hf", 0.9966, 0.8325, 0.8095], ["O", 0.1218, 0.2465, 0.8298], ["O", 0.0004, 0.1194, 0.6751], ["N", 0.3652, 0.2355, 0.9083]]}, "structure_after_r2scan": {"lattice_angstrom": [[9.567, 5.524, 0.0], [-9.567, 5.524, 0.0], [0.0, 0.0, 47.396]], "sites_fractional": [["Ga", 0.0016, 0.5016, 0.5923], ["Ga", 0.1715, 0.8358, 0.5836], ["Ga", 0.0085, 0.0033, 0.5892], ["Ga", 0.1675, 0.3362, 0.5919], ["Ga", 0.3404, 0.6708, 0.5921], ["Ga", 0.3389, 0.171, 0.5904], ["Ga", 0.4998, 0.5014, 0.593], ["Ga", 0.6685, 0.8302, 0.5893], ["Ga", 0.5074, 0.9995, 0.5919], ["Ga", 0.6673, 0.3331, 0.5941], ["Ga", 0.8387, 0.6671, 0.5946], ["Ga", 0.835, 0.1676, 0.5918], ["N", 0.1721, 0.6685, 0.5782], ["N", 0.3399, 0.0026, 0.5779], ["N", 0.1722, 0.1719, 0.5774], ["N", 0.3347, 0.5025, 0.5784], ["N", 0.5034, 0.8338, 0.5771], ["N", 0.5041, 0.3374, 0.5785], ["N", 0.6712, 0.6637, 0.5787], ["N", 0.838, 0.999, 0.5774], ["N", 0.6679, 0.1688, 0.5784], ["N", 0.8344, 0.5001, 0.5792], ["N", 0.0023, 0.8323, 0.5777], ["N", 0.0025, 0.3362, 0.5781], ["Ga", 0.1673, 0.6642, 0.5365], ["Ga", 0.3366, 0.0026, 0.5363], ["Ga", 0.1677, 0.1684, 0.5368], ["Ga", 0.3339, 0.5, 0.5375], ["Ga", 0.5002, 0.8334, 0.5367], ["Ga", 0.5019, 0.3352, 0.5376], ["Ga", 0.6671, 0.6653, 0.5377], ["Ga", 0.8334, 0.0003, 0.5368], ["Ga", 0.6672, 0.1679, 0.5376], ["Ga", 0.8326, 0.4995, 0.5382], ["Ga", 0.9974, 0.8322, 0.5362], ["Ga", 0.0003, 0.3335, 0.5374], ["N", 0.0, 0.5, 0.5237], ["N", 0.1667, 0.8333, 0.5237], ["N", 0.0, 0.0, 0.5237], ["N", 0.1667, 0.3333, 0.5237], ["N", 0.3333, 0.6667, 0.5237], ["N", 0.3333, 0.1667, 0.5237], ["N", 0.5, 0.5, 0.5237], ["N", 0.6667, 0.8333, 0.5237], ["N", 0.5, 0.0, 0.5237], ["N", 0.6667, 0.3333, 0.5237], ["N", 0.8333, 0.6667, 0.5237], ["N", 0.8333, 0.1667, 0.5237], ["Ga", 0.0, 0.5, 0.4824], ["Ga", 0.1667, 0.8333, 0.4824], ["Ga", 0.0, 0.0, 0.4824], ["Ga", 0.1667, 0.3333, 0.4824], ["Ga", 0.3333, 0.6667, 0.4824], ["Ga", 0.3333, 0.1667, 0.4824], ["Ga", 0.5, 0.5, 0.4824], ["Ga", 0.6667, 0.8333, 0.4824], ["Ga", 0.5, 0.0, 0.4824], ["Ga", 0.6667, 0.3333, 0.4824], ["Ga", 0.8333, 0.6667, 0.4824], ["Ga", 0.8333, 0.1667, 0.4824], ["N", 0.1667, 0.6667, 0.4689], ["N", 0.3333, 1.0, 0.4689], ["N", 0.1667, 0.1667, 0.4689], ["N", 0.3333, 0.5, 0.4689], ["N", 0.5, 0.8333, 0.4689], ["N", 0.5, 0.3333, 0.4689], ["N", 0.6667, 0.6667, 0.4689], ["N", 0.8333, 1.0, 0.4689], ["N", 0.6667, 0.1667, 0.4689], ["N", 0.8333, 0.5, 0.4689], ["N", 0.0, 0.8333, 0.4689], ["N", 1.0, 0.3333, 0.4689], ["Ga", 0.1667, 0.6667, 0.4276], ["Ga", 0.3333, 1.0, 0.4276], ["Ga", 0.1667, 0.1667, 0.4276], ["Ga", 0.3333, 0.5, 0.4276], ["Ga", 0.5, 0.8333, 0.4276], ["Ga", 0.5, 0.3333, 0.4276], ["Ga", 0.6667, 0.6667, 0.4276], ["Ga", 0.8333, 1.0, 0.4276], ["Ga", 0.6667, 0.1667, 0.4276], ["Ga", 0.8333, 0.5, 0.4276], ["Ga", 0.0, 0.8333, 0.4276], ["Ga", 1.0, 0.3333, 0.4276], ["N", 0.0, 0.5, 0.4141], ["N", 0.1667, 0.8333, 0.4141], ["N", 0.0, 0.0, 0.4141], ["N", 0.1667, 0.3333, 0.4141], ["N", 0.3333, 0.6667, 0.4141], ["N", 0.3333, 0.1667, 0.4141], ["N", 0.5, 0.5, 0.4141], ["N", 0.6667, 0.8333, 0.4141], ["N", 0.5, 0.0, 0.4141], ["N", 0.6667, 0.3333, 0.4141], ["N", 0.8333, 0.6667, 0.4141], ["N", 0.8333, 0.1667, 0.4141], ["Ga", 0.0, 0.5, 0.3728], ["Ga", 0.1667, 0.8333, 0.3728], ["Ga", 0.0, 0.0, 0.3728], ["Ga", 0.1667, 0.3333, 0.3728], ["Ga", 0.3333, 0.6667, 0.3728], ["Ga", 0.3333, 0.1667, 0.3728], ["Ga", 0.5, 0.5, 0.3728], ["Ga", 0.6667, 0.8333, 0.3728], ["Ga", 0.5, 0.0, 0.3728], ["Ga", 0.6667, 0.3333, 0.3728], ["Ga", 0.8333, 0.6667, 0.3728], ["Ga", 0.8333, 0.1667, 0.3728], ["N", 0.1667, 0.6667, 0.3593], ["N", 0.3333, 1.0, 0.3593], ["N", 0.1667, 0.1667, 0.3593], ["N", 0.3333, 0.5, 0.3593], ["N", 0.5, 0.8333, 0.3593], ["N", 0.5, 0.3333, 0.3593], ["N", 0.6667, 0.6667, 0.3593], ["N", 0.8333, 1.0, 0.3593], ["N", 0.6667, 0.1667, 0.3593], ["N", 0.8333, 0.5, 0.3593], ["N", 0.0, 0.8333, 0.3593], ["N", 1.0, 0.3333, 0.3593], ["H", 0.3333, 1.0, 0.3378], ["H", 0.1667, 0.1667, 0.3378], ["H", 0.3333, 0.5, 0.3378], ["H", 0.5, 0.8333, 0.3378], ["H", 0.6667, 0.6667, 0.3378], ["H", 0.6667, 0.1667, 0.3378], ["H", 0.8333, 0.5, 0.3378], ["H", 0.0, 0.8333, 0.3378], ["H", 1.0, 0.3333, 0.3378], ["Ga", 0.9861, 0.4964, 0.9979], ["Ga", 0.161, 0.8301, 1.0], ["Ga", 0.0025, 0.9994, 0.0012], ["Ga", 0.1584, 0.3241, 0.9984], ["Ga", 0.3354, 0.6669, 0.9985], ["Ga", 0.3305, 0.1632, 0.0008], ["Ga", 0.4969, 0.4969, 0.0072], ["Ga", 0.6726, 0.8521, 0.0015], ["Ga", 0.4965, 0.0016, 0.9989], ["Ga", 0.6635, 0.333, 0.0015], ["Ga", 0.8278, 0.6705, 0.9993], ["Ga", 0.8159, 0.1434, 0.0001], ["N", 0.1627, 0.6609, 0.0116], ["N", 0.328, 0.996, 0.0139], ["N", 0.1666, 0.1665, 0.014], ["N", 0.3258, 0.4945, 0.0125], ["N", 0.4963, 0.8351, 0.0137], ["N", 0.4937, 0.3298, 0.0157], ["N", 0.6592, 0.6722, 0.0134], ["N", 0.8432, 0.0007, 0.0174], ["N", 0.6632, 0.164, 0.014], ["N", 0.8287, 0.5038, 0.0144], ["N", 0.9978, 0.832, 0.0142], ["N", 0.9894, 0.326, 0.0107], ["Ga", 0.1658, 0.6658, 0.0536], ["Ga", 0.3327, 0.999, 0.0546], ["Ga", 0.1666, 0.1667, 0.0548], ["Ga", 0.3302, 0.4994, 0.0548], ["Ga", 0.499, 0.834, 0.0545], ["Ga", 0.4992, 0.3313, 0.0562], ["Ga", 0.6679, 0.6693, 0.0552], ["Ga", 0.8352, 0.0006, 0.0568], ["Ga", 0.6662, 0.1657, 0.0548], ["Ga", 0.8336, 0.501, 0.0547], ["Ga", 0.0001, 0.8335, 0.0548], ["Ga", 0.9977, 0.332, 0.0533], ["N", 0.0, 0.5, 0.0683], ["N", 0.1667, 0.8333, 0.0683], ["N", 0.0, 0.0, 0.0683], ["N", 0.1667, 0.3333, 0.0683], ["N", 0.3333, 0.6667, 0.0683], ["N", 0.3333, 0.1667, 0.0683], ["N", 0.5, 0.5, 0.0683], ["N", 0.6667, 0.8333, 0.0683], ["N", 0.5, 0.0, 0.0683], ["N", 0.6667, 0.3333, 0.0683], ["N", 0.8333, 0.6667, 0.0683], ["N", 0.8333, 0.1667, 0.0683], ["Ga", 0.0, 0.5, 0.1096], ["Ga", 0.1667, 0.8333, 0.1096], ["Ga", 0.0, 0.0, 0.1096], ["Ga", 0.1667, 0.3333, 0.1096], ["Ga", 0.3333, 0.6667, 0.1096], ["Ga", 0.3333, 0.1667, 0.1096], ["Ga", 0.5, 0.5, 0.1096], ["Ga", 0.6667, 0.8333, 0.1096], ["Ga", 0.5, 0.0, 0.1096], ["Ga", 0.6667, 0.3333, 0.1096], ["Ga", 0.8333, 0.6667, 0.1096], ["Ga", 0.8333, 0.1667, 0.1096], ["N", 0.1667, 0.6667, 0.1231], ["N", 0.3333, 1.0, 0.1231], ["N", 0.1667, 0.1667, 0.1231], ["N", 0.3333, 0.5, 0.1231], ["N", 0.5, 0.8333, 0.1231], ["N", 0.5, 0.3333, 0.1231], ["N", 0.6667, 0.6667, 0.1231], ["N", 0.8333, 1.0, 0.1231], ["N", 0.6667, 0.1667, 0.1231], ["N", 0.8333, 0.5, 0.1231], ["N", 0.0, 0.8333, 0.1231], ["N", 1.0, 0.3333, 0.1231], ["Ga", 0.1667, 0.6667, 0.1644], ["Ga", 0.3333, 1.0, 0.1644], ["Ga", 0.1667, 0.1667, 0.1644], ["Ga", 0.3333, 0.5, 0.1644], ["Ga", 0.5, 0.8333, 0.1644], ["Ga", 0.5, 0.3333, 0.1644], ["Ga", 0.6667, 0.6667, 0.1644], ["Ga", 0.8333, 1.0, 0.1644], ["Ga", 0.6667, 0.1667, 0.1644], ["Ga", 0.8333, 0.5, 0.1644], ["Ga", 0.0, 0.8333, 0.1644], ["Ga", 1.0, 0.3333, 0.1644], ["N", 0.0, 0.5, 0.1779], ["N", 0.1667, 0.8333, 0.1779], ["N", 0.0, 0.0, 0.1779], ["N", 0.1667, 0.3333, 0.1779], ["N", 0.3333, 0.6667, 0.1779], ["N", 0.3333, 0.1667, 0.1779], ["N", 0.5, 0.5, 0.1779], ["N", 0.6667, 0.8333, 0.1779], ["N", 0.5, 0.0, 0.1779], ["N", 0.6667, 0.3333, 0.1779], ["N", 0.8333, 0.6667, 0.1779], ["N", 0.8333, 0.1667, 0.1779], ["Ga", 0.0, 0.5, 0.2192], ["Ga", 0.1667, 0.8333, 0.2192], ["Ga", 0.0, 0.0, 0.2192], ["Ga", 0.1667, 0.3333, 0.2192], ["Ga", 0.3333, 0.6667, 0.2192], ["Ga", 0.3333, 0.1667, 0.2192], ["Ga", 0.5, 0.5, 0.2192], ["Ga", 0.6667, 0.8333, 0.2192], ["Ga", 0.5, 0.0, 0.2192], ["Ga", 0.6667, 0.3333, 0.2192], ["Ga", 0.8333, 0.6667, 0.2192], ["Ga", 0.8333, 0.1667, 0.2192], ["N", 0.1667, 0.6667, 0.2327], ["N", 0.3333, 1.0, 0.2327], ["N", 0.1667, 0.1667, 0.2327], ["N", 0.3333, 0.5, 0.2327], ["N", 0.5, 0.8333, 0.2327], ["N", 0.5, 0.3333, 0.2327], ["N", 0.6667, 0.6667, 0.2327], ["N", 0.8333, 1.0, 0.2327], ["N", 0.6667, 0.1667, 0.2327], ["N", 0.8333, 0.5, 0.2327], ["N", 0.0, 0.8333, 0.2327], ["N", 1.0, 0.3333, 0.2327], ["H", 0.3333, 1.0, 0.2542], ["H", 0.1667, 0.1667, 0.2542], ["H", 0.3333, 0.5, 0.2542], ["H", 0.5, 0.8333, 0.2542], ["H", 0.6667, 0.6667, 0.2542], ["H", 0.6667, 0.1667, 0.2542], ["H", 0.8333, 0.5, 0.2542], ["H", 0.0, 0.8333, 0.2542], ["H", 1.0, 0.3333, 0.2542], ["O", 0.042, 0.7267, 0.8383], ["O", 0.6137, 0.5494, 0.9223], ["Hf", 0.5008, 0.6886, 0.7955], ["O", 0.4769, 0.0215, 0.9611], ["La", 0.6064, 0.7412, 0.9361], ["O", 0.4891, 0.5085, 0.6316], ["O", 0.6608, 0.3401, 0.9079], ["Hf", 0.3155, 0.0312, 0.7723], ["O", 0.1771, 0.3383, 0.6311], ["O", 0.7892, 0.3072, 0.7543], ["La", 0.3261, 0.8295, 0.9325], ["O", 0.8772, 0.8311, 0.7199], ["O", 0.1844, 0.6187, 0.9034], ["O", 0.8581, 0.675, 0.6331], ["La", 0.325, 0.0375, 0.8666], ["O", 0.94, 0.9558, 0.7907], ["O", 0.3527, 0.6837, 0.7726], ["O", 0.6712, 0.8319, 0.628], ["O", 0.4623, 0.0394, 0.9054], ["Hf", 0.8649, 0.4879, 0.7766], ["Hf", 0.5267, 0.8394, 0.6568], ["O", 0.8911, 0.1647, 0.7994], ["N", 0.8174, 0.9218, 0.9129], ["O", 0.8218, 0.3416, 0.8524], ["Hf", 0.3351, 0.6633, 0.8741], ["O", 0.7017, 0.5071, 0.8633], ["Hf", 0.962, 0.0131, 0.8826], ["O", 0.2236, 0.0001, 0.8115], ["O", 0.1802, 0.5404, 0.6782], ["Hf", 0.3262, 0.515, 0.6571], ["O", 0.3282, 0.1628, 0.9621], ["La", 0.3608, 0.7513, 0.7233], ["N", 0.0284, 0.7169, 0.78], ["N", 0.1134, 0.9755, 0.905], ["Hf", 0.5509, 0.4405, 0.7736], ["O", 0.1374, 0.2929, 0.9595], ["Hf", 0.8243, 0.9839, 0.8219], ["O", 0.0614, 0.193, 0.9078], ["O", 0.3095, 0.3459, 0.6769], ["La", 0.8774, 0.0573, 0.7158], ["O", 0.44, 0.3119, 0.8489], ["O", 0.934, 0.6537, 0.915], ["N", 0.7988, 0.5614, 0.7411], ["Hf", 0.9746, 0.3103, 0.834], ["O", 0.0177, 0.0108, 0.9609], ["Hf", 0.2016, 0.1607, 0.93], ["O", 0.4197, 0.2334, 0.764], ["La", 0.9551, 0.3346, 0.6619], ["N", 0.4112, 0.4547, 0.7974], ["La", 0.9545, 0.5762, 0.8727], ["La", 0.1927, 0.6671, 0.8117], ["Hf", 0.0191, 0.7847, 0.7393], ["O", 0.5136, 0.5041, 0.7337], ["O", 0.5779, 0.3114, 0.6975], ["O", 0.7153, 0.942, 0.6778], ["La", 0.691, 0.1257, 0.8847], ["O", 0.2553, 0.0826, 0.6816], ["O", 0.1408, 0.8288, 0.9608], ["Hf", 0.6862, 0.6955, 0.7365], ["O", 0.3671, 0.6746, 0.9602], ["O", 0.649, 0.3306, 0.6329], ["Hf", 0.7628, 0.3779, 0.7153], ["O", 0.3997, 0.5049, 0.8779], ["O", 0.4238, 0.8979, 0.684], ["N", 0.6364, 0.3426, 0.9641], ["N", 0.1627, 0.9957, 0.748], ["O", 0.4996, 0.9771, 0.6301], ["Hf", 0.5015, 0.1928, 0.9371], ["Hf", 0.1878, 0.1676, 0.653], ["O", 0.0994, 0.2257, 0.7364], ["La", 0.1182, 0.1886, 0.781], ["O", 0.8765, 0.5025, 0.6829], ["O", 0.0271, 0.0072, 0.6281], ["O", 0.5483, 0.1381, 0.8476], ["O", 0.6435, 0.858, 0.7396], ["O", 0.359, 0.6824, 0.631], ["Hf", 0.8483, 0.9958, 0.645], ["O", 0.4299, 0.9583, 0.7557], ["Hf", 0.7658, 0.5047, 0.9402], ["O", 0.4737, 0.6678, 0.6818], ["Hf", 0.5265, 0.4232, 0.8902], ["N", 0.724, 0.974, 0.9685], ["O", 0.952, 0.4916, 0.9595], ["Hf", 0.9896, 0.8285, 0.9377], ["N", 0.811, 0.6919, 0.9609], ["La", 0.6717, 0.5157, 0.6583], ["O", 0.9993, 0.4497, 0.8011], ["O", 0.8094, 0.2305, 0.7013], ["Hf", 0.6422, 0.3431, 0.8384], ["Hf", 0.3397, 0.4177, 0.8371], ["O", 0.0243, 0.5245, 0.63], ["O", 0.48, 0.7834, 0.9019], ["Hf", 0.8833, 0.0771, 0.9414], ["La", 0.0713, 0.4191, 0.9303], ["O", 0.1244, 0.4925, 0.853], ["O", 0.3883, 0.6304, 0.832], ["N", 0.874, 0.1135, 0.8571], ["N", 0.6289, 0.8952, 0.8068], ["La", 0.4768, 0.1234, 0.663], ["O", 0.1333, 0.7367, 0.715], ["N", 0.8368, 0.1523, 0.6302], ["O", 0.9242, 0.8955, 0.8454], ["N", 0.6902, 0.4183, 0.7992], ["La", 0.6584, 0.0514, 0.7707], ["La", 0.0866, 0.686, 0.6655], ["O", 0.6617, 0.6674, 0.7776], ["O", 0.3323, 0.1579, 0.6286], ["O", 0.8436, 0.2205, 0.9249], ["O", 0.3091, 0.8112, 0.8564], ["La", 0.3141, 0.2463, 0.7187], ["Hf", 0.0224, 0.8493, 0.8106], ["O", 0.1458, 0.2752, 0.8287], ["O", 0.0021, 0.1257, 0.6744], ["N", 0.3791, 0.2423, 0.9083]]}, "definitions": "The barrier for holes is the channel's valence edge less the insulator's, and that for electrons is the insulator's conduction edge less the channel's. By our own rule, the glass's valence edge passes over one filled level for every 20 anions, which in oxides usually puts it 0.2 to 0.7 eV under the highest, and with nitrogen can put it further. Its conduction edge passes over up to as many empty levels that are spread over fewer than ten atoms.", "run_times": ["r²SCAN and HSE06 on the channel's crystal (4 atoms): 11 s on 16 vCPUs (Intel Xeon).", "melt, quench and vibrations of the glass with PET-MAD, 6 runs (100 atoms): 1,857 to 4,046 s each on 4 vCPUs (AMD EPYC).", "r²SCAN relaxation of the glass in the DFT code, 6 runs (100 atoms): 203 to 809 s each on 16 vCPUs (Intel Xeon).", "levels of the glass in the DFT code, once with HSE06 and twice with dielectric-dependent PBE0, 6 runs (100 atoms): 715 to 841 s each on 16 vCPUs (Intel Xeon).", "melt and quench of the insulator on the channel with PET-MAD, 10 runs (282 atoms): 498 to 2,034 s each on 16 vCPUs (AMD EPYC, Intel Xeon).", "r²SCAN relaxation of the stack in the DFT code, 10 runs (372 atoms): 534 to 1,043 s each on 16 vCPUs (AMD EPYC, Intel Xeon)."]}